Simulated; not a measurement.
{"formula": "Tl2HfCl6", "space_group": "Fm-3m", "property": "orbital make-up of the electronic states", "method": {"name": "r²SCAN+rVV10, with Löwdin's projections of the states", "program": "our DFT code", "known_error": "In our tests on 61 crystals, our DFT code and VASP agreed within 0.05 eV on a centre and 1 point on a share nine times in ten, but another choice of orbitals often changes a share by 10 to 60% of itself, and typically moves a centre by 0.1 eV, or by 0.3 for an early metal's d and 0.7 for a metal's p."}, "notes": ["Our DFT code projects the states on free atoms' orbitals, made orthogonal by Löwdin's method, and our own script averages over energy, so counts and shares are approximate.", "A shell's centre is the mean energy of the middle 80% of its filled states, over all its element's atoms, and its marks are the means around their 10% and 90% points. Its count includes its share of the bonds, so a formally empty shell has one too.", "Energies are from the valence-band top, and states are counted down to −17 eV. A shell may have gaps between its marks, so its centre is a mean and needn't be a level. Weight in a distant band can pull a mark far out, and the centre too.", "The shares of the highest filled and the lowest empty state are means over any states that are degenerate with them. Those within 0.3 eV can differ, since a flatter band nearby can outweigh that state.", "The rest of the states lies in shells that aren't named, such as most elements' outer s, or in no orbital, as between the atoms. Most metals' empty p shells aren't projected on, so their neighbours' counts and shares take in part of that weight.", "These states are calculated without spin–orbit coupling, which would split Hf 5d and Tl 6p.", "The remaining notes are on the crystal's structure and ground state.", "The gap of a halide in r²SCAN+rVV10 is typically 25 to 35% too narrow, by our tests."], "values": {"filled_shells": {"Tl 6s": {"electrons_per_atom": 2.0, "centre_eV": -2.53, "lower_mark_eV": -3.9, "upper_mark_eV": -0.3}, "Tl 6p": {"electrons_per_atom": 0.6, "centre_eV": null, "lower_mark_eV": null, "upper_mark_eV": -0.8}, "Hf 5d": {"electrons_per_atom": 2.4, "centre_eV": null, "lower_mark_eV": null, "upper_mark_eV": -1.4}, "Cl 3p": {"electrons_per_atom": 5.4, "centre_eV": -1.42, "lower_mark_eV": -3.1, "upper_mark_eV": -0.3}}, "shares_within_0.3_eV_of_the_valence_band_top_percent": {"Cl 3p": 88, "Tl 6s": 10, "the rest": 1}, "shares_within_0.3_eV_of_the_conduction_band_bottom_percent": {"Hf 5d": 70, "Tl 6p": 13, "Cl 3p": 12, "the rest": 5}, "shares_of_the_highest_filled_state_percent": {"Cl 3p": 66, "Tl 6s": 34, "the rest": 1}, "shares_of_the_lowest_empty_state_percent": {"Hf 5d": 77, "Tl 6p": 12, "Cl 3p": 7, "the rest": 4}}, "structure": {"cell": {"a": 9.894}, "sites": [["Tl", "8c", 0.25, 0.25, 0.25], ["Hf", "4a", 0, 0, 0], ["Cl", "24e", 0.247, 0, 0]], "relaxed_in": "r²SCAN+rVV10", "starting_structure": "a calculated one, made by putting other elements into a structure from the Materials Project or the Crystallography Open Database and relaxing it with the learned potential PET-OMat"}, "ground_state": {"method": "r²SCAN+rVV10", "program": "our DFT code", "energy_above_hull_meV_per_atom": 0, "magnetic_order": "none"}, "notes_on_the_results": {"notes": ["Part of Tl 6p lies far down, among the s bands, which pull its lower mark down to −13.9 eV, and can pull its centre too, which comes out at −4.69 eV, so neither is given as a value.", "Part of Hf 5d lies far down, among the s bands, which pull its lower mark down to −13.6 eV, and can pull its centre too, which comes out at −3.70 eV, so neither is given as a value."]}, "run_times": {"this_property": ["Our DFT code, r²SCAN+rVV10 single point with density of states (9 atoms, 5×5×5 k-mesh, 10×10×10 k-mesh for the density of states): 15 s on 16 vCPUs (Intel Xeon)."]}}